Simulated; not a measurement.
{"formula": "Ni6S5", "space_group": "Cmc2_1", "property": "Bader charges", "method": {"name": "r²SCAN, with Bader's analysis of the density", "program": "our DFT code", "known_error": "In our tests on over 100 crystals, our DFT code's and VASP's mean charges of an element differed by 0.01 e in the median, and by about 0.3 e at most, in perchlorates, where our DFT code's match a calculation with all the electrons."}, "notes": ["Sites are numbered by element in the order of the structure's list, and are given only where an element's atoms differ by 0.05 e or more.", "A Bader charge is not an oxidation state: in a salt it's usually smaller, and in an alloy it also counts how the atoms share the space.", "Our own script averages the atoms' charges, and gives any maximum of the density on a bond between two like atoms of a non-metal or metalloid to those atoms.", "Electrons between the atoms, as in an electride, count as an atom's unless the density has a maximum there.", "The remaining notes are on the crystal's structure and ground state.", "r²SCAN can give a metal moments that are too large, or that the real one lacks, and can choose the wrong order."], "structure": {"cell": {"a": 3.303, "b": 11.587, "c": 16.23}, "sites": [["Ni", "4a", 0, 0.0214, 0], ["Ni", "4a", 0, 0.1785, 0.1022], ["Ni", "4a", 0, 0.1816, 0.5362], ["Ni", "4a", 0, 0.3608, 0.8156], ["Ni", "4a", 0, 0.4323, 0.3856], ["Ni", "4a", 0, 0.4472, 0.2361], ["S", "4a", 0, 0.0909, 0.219], ["S", "4a", 0, 0.1107, 0.4093], ["S", "4a", 0, 0.1593, 0.8104], ["S", "4a", 0, 0.3629, 0.1158], ["S", "4a", 0, 0.3646, 0.5132]], "relaxed_in": "r²SCAN", "starting_structure": "a calculated one from the Alexandria database"}, "values": {"mean_charges_e": {"Ni": 0.52, "S": -0.62}, "charges_of_unlike_sites_e": {"Ni1": 0.38, "Ni2": 0.48, "Ni3": 0.46, "Ni4": 0.61, "Ni5": 0.55, "Ni6": 0.61, "S1": -0.63, "S2": -0.63, "S3": -0.65, "S4": -0.56, "S5": -0.63}, "mean_basin_volumes_Å3": {"Ni": 10.7, "S": 18.2}}, "ground_state": {"method": "r²SCAN", "program": "our DFT code", "energy_above_hull_meV_per_atom": 64, "magnetic_order": "antiferromagnetic"}, "run_times": {"this_property": ["Our DFT code, r²SCAN single point with Bader charges (44 atoms, 192 k-points, spin-polarised): 20 min on 16 vCPUs (Intel Xeon)."]}}